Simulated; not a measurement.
{"formula": "RhInSn3", "space_group": "C2/m", "property": "orbital make-up of the electronic states", "method": {"name": "r²SCAN, with Löwdin's projections of the states", "program": "our DFT code", "known_error": "In our tests on 61 crystals, our DFT code and VASP agreed within 0.05 eV on a centre and 1 point on a share nine times in ten, but another choice of orbitals often changes a share by 10 to 60% of itself, and typically moves a centre by 0.1 eV, or by 0.3 for an early metal's d and 0.7 for a metal's p."}, "notes": ["Our DFT code projects the states on free atoms' orbitals, made orthogonal by Löwdin's method, and our own script averages over energy, so counts and shares are approximate.", "A shell's centre is the mean energy of the middle 80% of its filled states, over all its element's atoms, and its marks are the means around their 10% and 90% points. Its count includes its share of the bonds, so a formally empty shell has one too.", "Energies are from the Fermi level, and states are counted down to −12 eV, or −17 for In 5s, In 5p, Sn 5s and Sn 5p. A shell may have gaps between its marks, so its centre is a mean and needn't be a level. Weight in a distant band can pull a mark far out, and the centre too.", "Densities of states are of both spins, and are converged to about 5%, except beside narrow peaks and in dips. Those at the Fermi level are averaged over about 0.1 eV, so beside a steep edge they take in its tail.", "The rest of the states lies in shells that aren't named, such as most elements' outer s, or in no orbital, as between the atoms. Most metals' empty p shells aren't projected on, so their neighbours' counts and shares take in part of that weight.", "These states are calculated without spin–orbit coupling, which would split In 5p and Sn 5p.", "The remaining notes are on the crystal's structure and ground state.", "r²SCAN puts grey tin, the reference for Sn, about 0.1 eV per atom too far below white tin, the metal (against the real difference in Mehl et al., arXiv:2010.07168). So a metal's formation energy can be about 0.1 eV too high for each Sn atom, as our fit to measured intermetallics also finds, with a wide scatter. That changes its energy above the hull only where elemental Sn is a competing phase."], "values": {"filled_shells": {"Rh 4d": {"electrons_per_atom": 8.5, "centre_eV": -2.74, "lower_mark_eV": -4.7, "upper_mark_eV": -1.3}, "In 5s": {"electrons_per_atom": 1.2, "centre_eV": -5.25, "lower_mark_eV": -8.8, "upper_mark_eV": -1.3}, "In 5p": {"electrons_per_atom": 1.8, "centre_eV": -3.79, "lower_mark_eV": -9.0, "upper_mark_eV": -0.6}, "Sn 5s": {"electrons_per_atom": 1.5, "centre_eV": -6.93, "lower_mark_eV": -9.9, "upper_mark_eV": -2.1}, "Sn 5p": {"electrons_per_atom": 2.4, "centre_eV": -3.18, "lower_mark_eV": -7.9, "upper_mark_eV": -0.6}}, "states_at_the_fermi_level_per_eV_per_atom": 0.33, "mean_states_per_eV_per_atom_in_ranges_from_the_fermi_level": {"−1.5 to 0 eV": 0.55, "−0.3 to 0 eV": 0.38, "0 to 0.3 eV": 0.36, "0 to 1.5 eV": 0.37}, "shares_at_the_fermi_level_percent": {"Sn 5p": 54, "Rh 4d": 15, "In 5p": 13, "Sn 5s": 10, "In 5s": 4, "the rest": 4}, "states_at_the_fermi_level_per_eV_per_atom_of_its_element": {"Rh 4d": 0.25, "In 5s": 0.059, "In 5p": 0.22, "Sn 5s": 0.053, "Sn 5p": 0.3}}, "structure": {"cell": {"a": 10.602, "b": 8.454, "c": 6.581, "beta": 126.77}, "sites": [["Rh", "4i", 0.2424, 0, 0.3724], ["In", "4i", 0.4466, 0, 0.2321], ["Sn", "4i", 0.0658, 0, 0.84], ["Sn", "8j", 0.2276, 0.3071, 0.2577]], "relaxed_in": "r²SCAN", "starting_structure": "a calculated one from the Alexandria database"}, "ground_state": {"method": "r²SCAN", "program": "our DFT code", "energy_above_hull_meV_per_atom": 125, "magnetic_order": "none"}, "notes_on_the_results": {"notes": ["Within 1.5 eV of the Fermi level the density of states, per eV and atom and averaged over about 0.1 eV, is highest (0.74) at −1.05 eV. Within 1.5 eV of the Fermi level it is lowest (0.22) at +0.55 eV."]}, "run_times": {"this_property": ["Our DFT code, r²SCAN single point with density of states (10 atoms, 252 k-points, 1,573-point k-mesh for the density of states): 66 s on 16 vCPUs (Intel Xeon)."]}}